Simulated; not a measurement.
{"material": "amorphous Ge₂₀Sb₁₅Te₃₇Se₂₈", "nominal_atomic_percent": {"Ge": 20.0, "Sb": 15.0, "Se": 28.0, "Te": 37.0}, "how_its_cells_were_made": "A learned potential (a NEP) cooled 6 melts of about 100 atoms (starting temperature 1200 K) at 0.7 K/ps, under 0.3 GPa, and another, PET-MAD, annealed them. VASP, in r²SCAN+rVV10 without spin, then relaxed each glass's atoms and volume at 0 K. The melts were cooled under a load, which was chosen to bring six trial glasses near their measured densities. So fast a quench leaves more disorder than a real glass has, and the composition may really crystallise or unmix.", "cell": "Number 1 of 6. One cell's values scatter about the glass's.", "atoms_in_the_cell": {"Ge": 19, "Sb": 14, "Se": 27, "Te": 36}, "structure": {"method": "A learned potential's quench, last relaxed in r²SCAN+rVV10 by our DFT code.", "cubic_cell_side_angstrom": 14.698, "positions_angstrom": {"Ge": [[6.11, 10.44, 12.7], [9.06, 1.49, 0.31], [1.71, 14.14, 0.35], [6.87, 6.65, 2.98], [9.62, 12.69, 6.36], [1.42, 2.16, 10.92], [14.42, 2.79, 0.1], [14.4, 12.57, 2.95], [10.68, 8.91, 6.99], [9.43, 14.15, 9.43], [0.75, 5.84, 12.84], [3.28, 8.24, 13.47], [4.14, 5.55, 5.74], [12.21, 10.73, 4.18], [2.87, 4.74, 13.48], [13.17, 3.97, 3.45], [8.38, 4.94, 14.12], [10.33, 6.27, 8.6], [3.01, 10.95, 4.97]], "Sb": [[14.0, 3.28, 7.89], [9.11, 13.48, 2.54], [12.77, 14.31, 7.95], [9.94, 3.58, 10.97], [10.97, 10.8, 10.31], [10.02, 4.84, 3.1], [5.53, 13.92, 7.67], [5.48, 0.5, 1.28], [2.09, 5.31, 2.89], [9.82, 7.95, 12.06], [7.82, 13.47, 13.06], [2.94, 5.37, 9.21], [13.13, 12.49, 0.5], [1.25, 11.09, 8.01]], "Se": [[2.22, 6.43, 6.82], [7.75, 4.81, 11.83], [11.86, 6.83, 6.89], [10.33, 14.32, 14.48], [5.61, 12.55, 11.84], [4.43, 10.07, 14.42], [12.98, 2.2, 1.83], [8.65, 1.33, 2.64], [6.82, 12.99, 0.87], [6.83, 1.63, 14.0], [13.53, 4.68, 13.68], [4.45, 6.33, 14.28], [9.59, 6.94, 14.48], [14.63, 12.56, 9.56], [8.88, 8.19, 8.38], [11.44, 6.32, 10.7], [13.11, 1.59, 9.69], [0.59, 3.85, 4.44], [3.92, 3.86, 4.04], [10.11, 9.62, 4.8], [10.22, 3.43, 14.35], [11.98, 10.68, 7.91], [9.34, 4.13, 8.47], [3.79, 0.03, 14.05], [1.69, 12.68, 5.96], [10.15, 0.37, 7.32], [11.3, 13.38, 10.72]], "Te": [[12.03, 13.35, 4.44], [12.25, 8.66, 13.28], [1.09, 11.7, 14.5], [8.57, 10.71, 13.56], [7.59, 8.78, 1.65], [8.42, 6.1, 4.98], [13.55, 10.35, 11.41], [14.08, 1.19, 5.99], [5.7, 4.47, 7.49], [3.32, 8.52, 10.87], [2.26, 3.2, 0.89], [4.01, 0.68, 5.78], [4.6, 9.88, 6.8], [1.33, 9.28, 3.79], [6.41, 2.02, 6.05], [4.96, 0.69, 10.01], [2.07, 2.81, 8.29], [0.33, 6.03, 10.29], [3.9, 3.33, 11.65], [12.44, 6.32, 2.72], [12.19, 10.07, 1.64], [14.07, 9.41, 5.65], [6.05, 8.51, 10.96], [1.43, 14.69, 2.83], [4.02, 11.7, 8.83], [8.16, 1.29, 10.7], [6.68, 4.47, 1.4], [11.3, 3.15, 5.01], [7.5, 13.69, 4.96], [4.43, 11.79, 2.96], [4.66, 7.54, 4.11], [14.64, 0.61, 13.43], [2.42, 14.35, 10.47], [0.84, 8.01, 14.31], [6.88, 10.61, 3.61], [8.16, 12.0, 8.78]]}}, "density": {"method": "The volume that VASP's r²SCAN+rVV10 gave after the learned potential's quench.", "known_error": "It was about 4% under the measured density in 32 chalcogenide glasses and films.", "g_per_cm3": 5.13}, "thermal_conductivity": {"method": "Calculated by the harmonic theory of Allen and Feldman, in r²SCAN+rVV10 without spin, by our plane-wave PAW DFT code. That relaxed the cell's atoms again at its volume, to 0.003 eV/Å, and found its force constants by perturbation theory, at 300 eV and Γ. They were interpolated to 4×4×4 wavevectors, with the long-ranged forces of the Born charges. A mode's diffusivity sums its couplings to the others by the heat flux, and we gave that sum's delta function a Gaussian's standard deviation of 0.33 meV, which is four spacings of the lower half of the modes. The modes have Bose–Einstein statistics, and the structure is frozen at every temperature. Anharmonicity, the long free paths of sound waves, any electrons' heat and a film's interfaces are left out.", "known_error": "It usually reads low, and it failed its check on changes. For about 35 chalcogenide glasses and films at room temperature, it gave a median of about 0.75 of the measured value, and 0.6 to 1.15 for eight in ten. Most bulk selenides read about 0.7, as did Ge₂Sb₂Te₅, the best-measured film, while one laboratory's films and two Te-rich glasses mostly read high. It followed the changes among bulk Ge–Ga–Se glasses, but among like tellurides it did worse than assuming none. Other temperatures are unchecked, and many such glasses soften or crystallise below 600 K.", "at_300_k_w_per_m_k": 0.131, "along_x_y_and_z_at_300_k_w_per_m_k": [0.126, 0.135, 0.133], "by_temperature_w_per_m_k": {"100 K": 0.123, "150 K": 0.128, "200 K": 0.13, "250 K": 0.131, "300 K": 0.131, "400 K": 0.132, "500 K": 0.132, "600 K": 0.132}}, "dielectric_response": {"method": "Perturbation theory in r²SCAN+rVV10 by our DFT code, on one shifted k-point, with the ions' part from the harmonic modes at Γ. One soft mode can dominate that part in a cell.", "known_error": "These weren't checked against measurements, and defect levels in a quenched cell's gap can inflate them. In 99 chalcogenide cells the electronic constant was a median 6% above that of a method in VASP, and the static one 9%. In this cell, the program warned that the k-points may be too few for this response.", "electronic_dielectric_constant": 11.7, "static_dielectric_constant": 24.3, "mean_born_charges_e": {"Ge": 2.25, "Sb": 2.82, "Se": -1.73, "Te": -0.99}}, "run_times": ["r²SCAN+rVV10 relaxation, perturbation theory with a field and Allen–Feldman sums in our DFT code (96 atoms): 1,357 s on 16 vCPUs (AMD EPYC)."]}